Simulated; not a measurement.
{"formula": "BaRhIn4", "space_group": "Pmma", "property": "Bader charges", "method": {"name": "r²SCAN, with Bader's analysis of the density", "program": "our DFT code", "known_error": "In our tests on over 100 crystals, our DFT code's and VASP's mean charges of an element differed by 0.01 e in the median, and by about 0.3 e at most, in perchlorates, where our DFT code's match a calculation with all the electrons."}, "notes": ["Sites are numbered by element in the order of the structure's list, and are given only where an element's atoms differ by 0.05 e or more.", "A Bader charge is not an oxidation state: in a salt it's usually smaller, and in an alloy it also counts how the atoms share the space.", "Our own script averages the atoms' charges, and gives any maximum of the density on a bond between two like atoms of a non-metal or metalloid to those atoms.", "Electrons between the atoms, as in an electride, count as an atom's unless the density has a maximum there."], "structure": {"cell": {"a": 8.698, "b": 4.42, "c": 7.994}, "sites": [["Ba", "2e", 0.25, 0, 0.3955], ["Rh", "2e", 0.25, 0, 0.8215], ["In", "2a", 0, 0, 0], ["In", "2f", 0.25, 0.5, 0.0565], ["In", "4j", 0.0691, 0.5, 0.7083]], "relaxed_in": "r²SCAN", "starting_structure": "a calculated one, made by putting other elements into a structure from the Materials Project or the Crystallography Open Database and relaxing it with the learned potential PET-OMat"}, "values": {"mean_charges_e": {"Ba": 1.19, "Rh": -1.03, "In": -0.04}, "charges_of_unlike_sites_e": {"In1": 0.22, "In2": -0.1, "In3": -0.14}, "mean_basin_volumes_Å3": {"Ba": 28.2, "Rh": 22.4, "In": 25.8}}, "ground_state": {"method": "r²SCAN", "program": "our DFT code", "energy_above_hull_meV_per_atom": 17, "magnetic_order": "none"}, "run_times": {"this_property": ["Our DFT code, r²SCAN single point with Bader charges (12 atoms, 300 k-points): 16 s on 16 vCPUs (AMD EPYC)."]}}